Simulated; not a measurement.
{"formula": "Ca4Mn3TiO10", "space_group": "P1", "property": "Bader charges", "method": {"name": "r²SCAN+U (U = 1.7 eV on Mn and 1.4 eV on Ti), with Bader's analysis of the density", "program": "our DFT code", "known_error": "In our tests on over 100 crystals, our DFT code's and VASP's mean charges of an element differed by 0.01 e in the median, and by about 0.3 e at most, in perchlorates, where our DFT code's match a calculation with all the electrons."}, "notes": ["Sites are numbered by element in the order of the structure's list, and are given only where an element's atoms differ by 0.05 e or more.", "A Bader charge is not an oxidation state: in a salt it's usually smaller, and in an alloy it also counts how the atoms share the space.", "Our own script averages the atoms' charges, and gives any maximum of the density on a bond between two like atoms of a non-metal or metalloid to those atoms.", "Electrons between the atoms, as in an electride, count as an atom's unless the density has a maximum there.", "The remaining notes are on the crystal's structure and ground state.", "r²SCAN+U can choose the wrong magnetic order, or give one to a crystal that really has none."], "caution": "The crystal's structure or ground state is in some doubt; see the notes after the results.", "structure": {"cell": {"a": 7.69, "b": 7.69, "c": 7.881, "alpha": 91.25, "beta": 89.75, "gamma": 90.34}, "sites": [["Ca", "1a", 0, 0, 0], ["Ca", "1a", 0.0145, 0.4772, 0.9782], ["Ca", "1a", 0.0312, 0.4864, 0.5105], ["Ca", "1a", 0.0641, 0.9954, 0.5767], ["Ca", "1a", 0.5691, 0.9946, 0.56], ["Ca", "1a", 0.5796, 0.4888, 0.9696], ["Ca", "1a", 0.5747, 0.0076, -0.009], ["Ca", "1a", 0.572, 0.5024, 0.5346], ["Mn", "1a", 0.3059, 0.7494, 0.8021], ["Mn", "1a", 0.3133, 0.2499, 0.7975], ["Mn", "1a", 0.7933, 0.7435, 0.2705], ["Mn", "1a", 0.8072, 0.2442, 0.7492], ["Mn", "1a", 0.8074, 0.7393, 0.7741], ["Mn", "1a", 0.8077, 0.2416, 0.262], ["Ti", "1a", 0.2894, 0.2436, 0.2606], ["Ti", "1a", 0.3037, 0.807, 0.2921], ["O", "1a", 0.0574, 0.7703, 0.766], ["O", "1a", 0.0595, 0.2236, 0.7878], ["O", "1a", 0.0723, 0.2494, 0.1864], ["O", "1a", 0.0865, 0.75, 0.3719], ["O", "1a", 0.2894, 0.5035, 0.8452], ["O", "1a", 0.306, 0.8303, 0.0667], ["O", "1a", 0.3136, 0.0368, 0.3823], ["O", "1a", 0.3114, 0.4187, 0.4121], ["O", "1a", 0.3344, 0.9955, 0.7496], ["O", "1a", 0.4169, 0.2493, 0.069], ["O", "1a", 0.5149, 0.7464, 0.3726], ["O", "1a", 0.5555, 0.72, 0.7529], ["O", "1a", 0.5568, 0.2683, 0.72], ["O", "1a", 0.7859, 0.9869, 0.7772], ["O", "1a", 0.7789, 0.2742, 0.0152], ["O", "1a", 0.7695, 1.0002, 0.2172], ["O", "1a", 0.7908, 0.4862, 0.3268], ["O", "1a", 0.8079, 0.6999, 0.0224], ["O", "1a", 0.8486, 0.1934, 0.4959], ["O", "1a", 0.8291, 0.4978, 0.7243]], "relaxed_in": "r²SCAN+U (U = 1.7 eV on Mn and 1.4 eV on Ti)", "starting_structure": "a calculated one from the Materials Project"}, "values": {"mean_charges_e": {"Ca": 1.59, "Mn": 1.65, "Ti": 2.23, "O": -1.35}, "charges_of_unlike_sites_e": {"Mn1": 1.7, "Mn2": 1.64, "Mn3": 1.45, "Mn4": 1.77, "Mn5": 1.64, "Mn6": 1.71, "O1": -1.35, "O2": -1.36, "O3": -1.31, "O4": -1.36, "O5": -1.35, "O6": -1.32, "O7": -1.33, "O8": -1.33, "O9": -1.35, "O10": -1.33, "O11": -1.34, "O12": -1.36, "O13": -1.35, "O14": -1.37, "O15": -1.36, "O16": -1.37, "O17": -1.39, "O18": -1.42, "O19": -1.35, "O20": -1.35}, "mean_basin_volumes_Å3": {"Ca": 12.2, "Mn": 9.9, "Ti": 8.4, "O": 14.6}}, "ground_state": {"method": "r²SCAN+U", "program": "our DFT code", "energy_above_hull_meV_per_atom": 94, "magnetic_order": "ferrimagnetic", "kind_of_order_is_decided_in_this_method": false}, "notes_on_the_results": {"notes": ["The remaining notes are on the crystal's structure and ground state.", "Started from a learned potential's guess instead, DFT relaxes the crystal into another form, with space group Pm and 12.93 Å³ per atom, which is 4 meV per atom lower.", "The crystal comes out as a metal with its U, which suits insulators: a U favours moments, and an order of charges or orbitals that would open a gap can be missed."]}, "run_times": {"this_property": ["Our DFT code, r²SCAN+U single point with Bader charges (36 atoms, 200 k-points, spin-polarised): 14 min on 16 vCPUs (AMD EPYC)."]}}